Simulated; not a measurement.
{"formula": "K2GeSe3", "space_group": "P-1", "property": "point defect", "of": {"defect": "Ge vacancy"}, "method": {"name": "HSE06 supercell at one k-point, with the atoms held where r²SCAN+rVV10 left them after a search in PBEsol, and corrected for its size", "program": "VASP 6.6.1, with our DFT code for the band gap and the permittivities, and pydefect 0.10.1 for the correction", "known_error": "This sort of defect wasn't checked systematically, but donors' levels deeper than 0.1 eV were 0.3 eV from measured ones on average, and anion vacancies' 0.5 eV."}, "notes": ["Charges from +2 to −4 were calculated, in a supercell of 48 atoms whose images lie 11.6 Å apart. There, at one mean-value k-point, away from Γ, VASP relaxed 55 defect structures with PBEsol, and then, with r²SCAN+rVV10, the best at each charge that the defect held. A relaxation stops, often at its first step in the second functional, once it is predicted to gain under 4 meV more in the first or 8 meV in the second, and that gain is counted. One that runs out of steps may have up to 50 meV left. The size correction (after Kumagai and Oba) uses a static permittivity of 6.7 to 8.1 by axis.", "Only the nearest neighbours are listed, so longer bonds may be left out.", "The remaining notes are on the crystal's structure and ground state.", "The gap in r²SCAN+rVV10 is typically 20 to 30% too narrow, by our tests."], "caution": "Some of these results are doubtful; see the notes after them.", "values": {"host_band_gap_eV": 2.67, "stable_charges": [2, 0, -2], "further_charges_may_be_stable": true, "transition_levels": [{"charges": "+2/0", "above_valence_band_eV": 0.7, "below_conduction_band_eV": 1.96}, {"charges": "0/-2", "above_valence_band_eV": 2.24, "below_conduction_band_eV": 0.42}]}, "structure": {"cell": {"a": 6.811, "b": 7.371, "c": 8.497, "alpha": 74.47, "beta": 72.64, "gamma": 66.77}, "sites": [["K", "2i", 0.1004, 0.2023, 0.1176], ["K", "2i", 0.3563, 0.5368, 0.3146], ["Ge", "2i", 0.3594, 0.0596, 0.6872], ["Se", "2i", 0.1564, 0.3874, 0.716], ["Se", "2i", 0.2761, 0.9552, 0.4705], ["Se", "2i", 0.3708, 0.8132, 0.921]], "relaxed_in": "r²SCAN+rVV10", "starting_structure": "a calculated one from the Materials Project"}, "ground_state": {"method": "r²SCAN+rVV10", "program": "our DFT code", "energy_above_hull_meV_per_atom": 0, "magnetic_order": "none"}, "notes_on_the_results": {"notes": ["VASP then ran HSE06 on five of the defect's structures and on the perfect cell, with the atoms held. Those are the states that were stable in r²SCAN or might become so, and the hybrid hasn't tested any other charge. The valence-band top is the perfect cell's highest level, moved by r²SCAN's step from its k-point to the true top, and the gap of 2.7 eV is HSE06's by our DFT code.", "As the Fermi level rises through the gap, the defect's charge goes from +2 to 0, then −2. (+2/0) lies 0.70 eV above the valence-band top and 1.96 eV below the conduction-band bottom. It takes more than one electron at once, but there the charge +1 lies 0.04 eV higher, so near that a negative U isn't shown. (0/−2) lies 2.24 eV above the valence-band top and 0.42 eV below the conduction-band bottom. It takes more than one electron at once (negative U), and there the charge −1 lies 0.22 eV higher.", "Counting from the valence-band top, the study from r²SCAN+rVV10's energies, in the same gap, has (+2/+1) at 0.50 eV; (+1/0) at 0.67 eV; (0/−2) at 2.13 eV.", "At a charge of −2, its 4 nearest Se (at first 2.30 to 2.46 Å away) move by up to 0.4 Å outwards and 0.5 Å inwards, and two Se have formed a bond of 2.43 Å. At a charge of 0, one Se atom nearby moves 1.9 Å, into the empty site, and then has 2 Se at 2.35 Å. At a charge of +2, one Se atom nearby moves 2.4 Å, into the empty site, and then has 2 Se at 2.38 Å, while one other Se atom moves 1.8 Å, and 4 atoms have between them formed 3 Se–Se bonds of 2.37 Å.", "At a charge of +2 at least one starting structure didn't settle, or rearranged the whole cell, and is left out. At a charge of −2 or above, the vacancy's holes can bond the anions around it in many ways. So further starting structures brought those anions together, or moved one towards the empty site. The most promising new structures, if any, were also relaxed in r²SCAN+rVV10, and count where it finds them clearly lower. A still lower one isn't ruled out.", "HSE06 often makes so wide a gap too narrow, by a few tenths of an eV or, in the widest, by over 2 eV, so levels may lie further from one edge or both than is given, and one just inside the true gap may be missed."]}, "run_times": {"this_property": ["Our DFT code, r²SCAN single point, 2 runs (12 atoms): 11 s (36 k-points) and 33 s (120 k-points) on 4 vCPUs (Intel Xeon 6975P-C).", "Our DFT code, r²SCAN single point with band energies, 2 runs (12 atoms): 13 s (60 k-points, bands at 4 k-points) and 25 s (36 k-points, bands at 106 k-points) on 4 vCPUs.", "Our DFT code, r²SCAN single point with band energies, 2 runs (12 atoms, 36 k-points): 9 s (bands at 45 k-points) and 24 s (bands at 53 k-points) on 16 vCPUs (AMD EPYC).", "Our DFT code, HSE06 single point with band energies (12 atoms, 36 k-points, bands at 3 k-points): 1.9 min on 32 vCPUs (AMD EPYC).", "Our DFT code, r²SCAN DFPT Γ-point phonons, permittivity and Born charges with their ground state (12 atoms, 48 k-points, further k-points of its own for the field's response): 46 s on 16 vCPUs (AMD EPYC).", "pydefect, finite-size charge corrections, 53 runs: 2 to 3 s each on 4 vCPUs, summing to 1.9 min.", "Its runs, timed or not, include those on the perfect crystal, and the semilocal search for the defect's structures."]}}